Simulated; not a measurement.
{"series": "The Ni vacancy on Ni2Si (δ phase)", "what_changes": "the face", "about": "These values are gathered from the members' own records, and the series may have further members that aren't given here. A pair of members is compared in the methods that have both. The methods disagree on it if two put it in opposite orders, each by more than any stated margin, and it's otherwise too close to tell if one is within that margin. Signs are counted likewise. A percentage is null where the mean size is within the margin. Agreement between methods doesn't show that they're right.", "quantities": [{"quantity": "its migration barrier in the easiest direction, in eV"}, {"quantity": "its activation energy in the easiest direction, with its effective formation from the bulk at the exact composition, in eV", "methods_and_checks": ["Plane-wave DFT, on the structures of each member's meta-GGA, which began from a learned potential's search. PBEsol and RPBE are single points. A migration barrier is the highest saddle of the lowest route found on which the defect advances without end, over the lowest form that has the same atoms, which needn't lie on that route. The faces are bare and relaxed, and are ideal cuts unless a note says otherwise. A plane's energy here is the mean of an ideal cut's two sides, so a single face of another plane can be lower. This method missed its lab check. The main method differed from 11 measured barriers of a metal's own adatom, on faces of Al, Cu, Ir, Rh and W, by 22% on average (9 too high), and gave no value for 1 more. Our limit for passing is 20%. Vacancies, formation energies and compounds' faces are unchecked."], "agreement": {"margin": 0.05, "all methods": {"on_each_pair's_order": {"agree": 0, "disagree": 0, "too_close_to_tell": 3}}, "RPBE against r²SCAN": {"on_each_pair's_order": {"agree": 0, "disagree": 0, "too_close_to_tell": 3}, "mean_difference": -0.157, "mean_absolute_difference_as_percent_of_the_mean_size": 12.6}, "PBEsol against r²SCAN": {"on_each_pair's_order": {"agree": 0, "disagree": 0, "too_close_to_tell": 1}, "mean_difference": -0.03, "mean_absolute_difference_as_percent_of_the_mean_size": 7.2}}}]}